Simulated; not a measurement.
{"formula": "C4H6DyFO6", "space_group": "C2/m", "property": "large polarons", "method": {"name": "r²SCAN+rVV10, by Fröhlich's model and Feynman's solution of it, from the band masses, the Born charges and the vibrations at Γ, with the response to a field in r²SCAN", "program": "our DFT code", "known_error": "In our tests on six simple semiconductors and halides, the electrons' coupling lay within 20% of the value that follows from measurements in five (listed by Devreese, arXiv:cond-mat/0004497) and was half of it in CuCl (whose measured phonon we took from memory), and holes, edges of d or f bands and compounds of Pb, Bi or Po weren't tested; none of those tests used our PAW files with 4f in the core."}, "notes": ["With 4f held in the core, the band edges are those of the other electrons, and the real crystal may have a 4f level between them.", "Masses are in electron masses, at the polar phonons' energy from each band edge, and α is the Fröhlich coupling. The model leaves out short-range forces, which can trap a carrier whatever its α.", "Here k is in the reciprocal vectors of the cell that is given.", "The remaining notes are on the crystal's structure and ground state.", "Dy is calculated as trivalent, with its 4f electrons held in the core, so their moment and levels are left out. Its PAW file is pslibrary's, regenerated with an added f projector that was set by agreement with VASP.", "The gap in r²SCAN+rVV10 is usually too narrow, but the 4f levels that are left out, above all Pr's and Tb's, can really lie inside a wide gap, and make the real one narrower still."], "caution": "Some of these results are doubtful; see the notes after them.", "structure": {"cell": {"a": 9.018, "b": 9.714, "c": 8.809, "beta": 119.22}, "sites": [["Dy", "4i", 0.1003, 0, 0.2358], ["H", "8j", 0.0504, 0.3906, 0.242], ["H", "8j", 0.1223, 0.3359, 0.9596], ["H", "8j", 0.1698, 0.078, 0.5835], ["C", "8j", 0.0872, 0.3752, 0.8301], ["C", "8j", 0.1324, 0.2707, 0.7319], ["O", "4i", 0.2067, 0, 0.5399], ["O", "4i", 0.3257, 0, 0.1594], ["O", "8j", 0.079, 0.1492, 0.7211], ["O", "8j", 0.2206, 0.3088, 0.6652], ["F", "4g", 0, 0.1312, 0]], "relaxed_in": "r²SCAN+rVV10", "starting_structure": "a measured one from the Crystallography Open Database"}, "values": {"electron_frohlich_coupling": null, "electron_polaron_binding_meV": null, "electron_polaron_mass_m_e": null, "hole_frohlich_coupling": null, "hole_polaron_binding_meV": null, "hole_polaron_mass_m_e": null, "mean_longitudinal_polar_phonon_meV": null}, "ground_state": {"method": "r²SCAN+rVV10", "program": "our DFT code", "energy_above_hull_meV_per_atom": 127, "magnetic_order_without_4f_moments": "none"}, "notes_on_the_results": {"notes": ["A vibration at Γ is imaginary, at 128i cm⁻¹, so the crystal would distort. That vibration's kinetic energy is 51% H, 35% O and 10% C.", "ε∞ is 2.59. What follows is for the undistorted crystal, and leaves out any vibration that stays imaginary with the long wave's own field. By the others, 1/ε∞ − 1/ε₀, as a mean over directions, is 0.191. The longitudinal polar modes that screen most lie between 24 and 202 meV. One mean stands for them only roughly. Of all this, only ε∞ counts as a value.", "Electrons, at the zone-boundary point k = (1, 0, −0.5): the conductivity mass is 1.6, and α uses ⟨√m⟩² = 1.8. Summed over the polar modes, α is 4.57, and with a mean phonon of 50 meV the length √(ħ/2mω) is 6.6 Å. The polaron is bound by 242 meV, and its mass is 6.4. By direction and band, the masses run from about 1.0 to 4.3 or more, so one mass stands for them only roughly. None of these numbers for the electrons counts as a value, since the crystal would distort.", "Holes, at Γ: the conductivity mass is 5.8, and α uses ⟨√m⟩² = 8.2. Summed over the polar modes, α is 9.63, and with a mean phonon of 51 meV the length √(ħ/2mω) is 3.0 Å. The polaron is bound by 645 meV, and its mass is 5500. With the band's anisotropy, the coupling is taken to add to the polaron's mass as α = 15.59 would in a round band. By direction and band, the masses run from about 2.0 to 22 or more, so one mass stands for them only roughly. The polaron's binding and mass are unsure, since so strongly coupled a carrier may well trap itself and hop, which a large polaron's model doesn't describe. None of these numbers for the holes counts as a value, since the crystal would distort.", "The remaining notes are on the crystal's structure and ground state.", "Its volume ends 6% smaller than in the measured structure from which it began. The calculation leaves out thermal and zero-point expansion."]}, "run_times": {"this_property": ["Our DFT code, r²SCAN+rVV10 finite-difference Γ-point phonons with their ground state (36 atoms, 32 k-points): 69 min on 16 vCPUs (Intel Xeon).", "Our DFT code, r²SCAN DFPT permittivity and Born charges with their ground state (36 atoms, 32 k-points): 3.0 min on 16 vCPUs (Intel Xeon).", "Our DFT code, r²SCAN+rVV10 single point with band energies, 2 runs (36 atoms, 32 k-points, bands at 105 k-points): 23 to 34 s each on 16 vCPUs (Intel Xeon).", "Together these used 19 vCPU-hours."]}}